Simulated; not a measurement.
{"formula": "Ba2ZnSe3", "space_group": "Pnma", "property": "infrared spectrum", "method": {"name": "r²SCAN+rVV10, from the harmonic vibrations at Γ and the Born charges, with the response to a field in r²SCAN", "program": "dft", "known_error": "In our tests of r²SCAN on 200 measured infrared and Raman lines of 41 crystals, half of the frequencies were within 1.6% and nine in ten within 7%, soft ones worst, but no intensity was compared with a measurement."}, "notes": ["By symmetry, the optical modes are 12Ag + 6B1g + 12B2g + 6B3g, seen in Raman spectra alone; 11B1u + 5B2u + 11B3u, seen in infrared spectra alone; and 6Au, seen in neither.", "Only a few kinds of bond are examined in naming a mode's motion, so it may also stretch others.", "The lines are at their harmonic, transverse frequencies. Stability away from Γ wasn't calculated. Intensities are areas, averaged over directions and for a mole of the formula as it's written. A relative one has the largest as 100, and is null where symmetry forbids the line. Brackets give the direction of the field that is absorbed. Only the main shares of the kinetic energy are given.", "The remaining notes are on the crystal's structure and ground state.", "The gap in r²SCAN+rVV10 is typically 20 to 30% too narrow, by our tests."], "values": {"infrared_active_lines": 27, "strongest_line_cm-1": 128, "its_intensity_km_per_mol": 387, "total_intensity_km_per_mol": 1144, "highest_polar_longitudinal_frequency_cm-1": 226, "lines": [{"frequency_cm-1": 34, "symmetry": "Ag", "relative_intensity": null, "raman_active": true, "kinetic_energy": "Ba 57%, Se 36%"}, {"frequency_cm-1": 37, "symmetry": "Au", "relative_intensity": null, "raman_active": false, "kinetic_energy": "Ba 54%, Se 36%"}, {"frequency_cm-1": 38, "symmetry": "B1g", "relative_intensity": null, "raman_active": true, "kinetic_energy": "Ba 48%, Se 40%"}, {"frequency_cm-1": 41, "symmetry": "B1u (∥ c)", "relative_intensity": 0, "raman_active": false, "kinetic_energy": "Ba 52%, Se 36%"}, {"frequency_cm-1": 55, "symmetry": "B2g", "relative_intensity": null, "raman_active": true, "kinetic_energy": "Ba 58%, Se 34%"}, {"frequency_cm-1": 56, "symmetry": "B3u (∥ a)", "relative_intensity": 0, "raman_active": false, "kinetic_energy": "Ba 67%, Se 30%"}, {"frequency_cm-1": 57, "symmetry": "B3g", "relative_intensity": null, "raman_active": true, "kinetic_energy": "Ba 78%, Se 22%"}, {"frequency_cm-1": 58, "symmetry": "B1g", "relative_intensity": null, "raman_active": true, "kinetic_energy": "Ba 77%, Se 20%"}, {"frequency_cm-1": 58, "symmetry": "Ag", "relative_intensity": null, "raman_active": true, "kinetic_energy": "Ba 78%, Se 21%"}, {"frequency_cm-1": 61, "symmetry": "B2u (∥ b)", "relative_intensity": 0, "raman_active": false, "kinetic_energy": "Ba 72%, Se 28%"}, {"frequency_cm-1": 64, "symmetry": "Ag", "relative_intensity": null, "raman_active": true, "kinetic_energy": "Ba 49%, Se 31%, Zn 20%"}, {"frequency_cm-1": 66, "symmetry": "B2g", "relative_intensity": null, "raman_active": true, "kinetic_energy": "Ba 47%, Se 31%, Zn 23%"}, {"frequency_cm-1": 72, "symmetry": "B3u (∥ a)", "relative_intensity": 0, "raman_active": false, "kinetic_energy": "Se 55%, Zn 26%, Ba 19%"}, {"frequency_cm-1": 72, "symmetry": "B2g", "relative_intensity": null, "raman_active": true, "kinetic_energy": "Ba 73%, Se 21%"}, {"frequency_cm-1": 73, "symmetry": "B3g", "relative_intensity": null, "raman_active": true, "kinetic_energy": "Zn 55%, Se 32%"}, {"frequency_cm-1": 75, "symmetry": "Ag", "relative_intensity": null, "raman_active": true, "kinetic_energy": "Se 43%, Ba 29%, Zn 28%"}, {"frequency_cm-1": 76, "symmetry": "B3u (∥ a)", "relative_intensity": 0, "raman_active": false, "kinetic_energy": "Ba 86%"}, {"frequency_cm-1": 80, "symmetry": "Au", "relative_intensity": null, "raman_active": false, "kinetic_energy": "Zn 51%, Ba 25%, Se 24%"}, {"frequency_cm-1": 84, "symmetry": "B1g", "relative_intensity": null, "raman_active": true, "kinetic_energy": "Zn 51%, Se 32%, Ba 17%"}, {"frequency_cm-1": 84, "symmetry": "B2u (∥ b)", "relative_intensity": 0, "raman_active": false, "kinetic_energy": "Zn 52%, Se 29%, Ba 19%"}, {"frequency_cm-1": 85, "symmetry": "B2g", "relative_intensity": null, "raman_active": true, "kinetic_energy": "Se 58%, Ba 22%, Zn 20%"}, {"frequency_cm-1": 86, "symmetry": "B1u (∥ c)", "relative_intensity": 1, "raman_active": false, "kinetic_energy": "Se 47%, Ba 35%, Zn 18%"}, {"frequency_cm-1": 87, "symmetry": "Au", "relative_intensity": null, "raman_active": false, "kinetic_energy": "Ba 93%"}, {"frequency_cm-1": 89, "symmetry": "B3g", "relative_intensity": null, "raman_active": true, "kinetic_energy": "Ba 86%"}, {"frequency_cm-1": 89, "symmetry": "B3u (∥ a)", "relative_intensity": 20, "raman_active": false, "kinetic_energy": "Ba 47%, Se 40%"}, {"frequency_cm-1": 90, "symmetry": "B1u (∥ c)", "relative_intensity": 10, "raman_active": false, "kinetic_energy": "Ba 51%, Se 29%, Zn 21%"}, {"frequency_cm-1": 94, "symmetry": "Ag", "relative_intensity": null, "raman_active": true, "kinetic_energy": "Ba 49%, Se 38%"}, {"frequency_cm-1": 95, "symmetry": "B3u (∥ a)", "relative_intensity": 5, "raman_active": false, "kinetic_energy": "Ba 50%, Se 35%"}, {"frequency_cm-1": 99, "symmetry": "B2g", "relative_intensity": null, "raman_active": true, "kinetic_energy": "Ba 58%, Zn 25%, Se 17%"}, {"frequency_cm-1": 100, "symmetry": "B1u (∥ c)", "relative_intensity": 6, "raman_active": false, "kinetic_energy": "Ba 50%, Se 48%"}, {"frequency_cm-1": 103, "symmetry": "Ag", "relative_intensity": null, "raman_active": true, "kinetic_energy": "Ba 75%, Se 23%"}, {"frequency_cm-1": 107, "symmetry": "B1u (∥ c)", "relative_intensity": 3, "raman_active": false, "kinetic_energy": "Ba 89%"}, {"frequency_cm-1": 113, "symmetry": "B2g", "relative_intensity": null, "raman_active": true, "kinetic_energy": "Se 76%, Ba 20%"}, {"frequency_cm-1": 115, "symmetry": "Au", "relative_intensity": null, "raman_active": false, "kinetic_energy": "Se 95%"}, {"frequency_cm-1": 115, "symmetry": "B3g", "relative_intensity": null, "raman_active": true, "kinetic_energy": "Se 96%"}, {"frequency_cm-1": 115, "symmetry": "B3u (∥ a)", "relative_intensity": 11, "raman_active": false, "kinetic_energy": "Se 77%, Ba 19%"}, {"frequency_cm-1": 117, "symmetry": "B2g", "relative_intensity": null, "raman_active": true, "kinetic_energy": "Ba 77%, Se 18%"}, {"frequency_cm-1": 119, "symmetry": "B1u (∥ c)", "relative_intensity": 7, "raman_active": false, "kinetic_energy": "Se 47%, Ba 44%"}, {"frequency_cm-1": 119, "symmetry": "B2u (∥ b)", "relative_intensity": 0, "raman_active": false, "kinetic_energy": "Se 77%, Ba 23%"}, {"frequency_cm-1": 119, "symmetry": "Ag", "relative_intensity": null, "raman_active": true, "kinetic_energy": "Se 83%"}, {"frequency_cm-1": 120, "symmetry": "B1g", "relative_intensity": null, "raman_active": true, "kinetic_energy": "Se 77%, Ba 22%"}, {"frequency_cm-1": 123, "symmetry": "Au", "relative_intensity": null, "raman_active": false, "kinetic_energy": "Se 71%, Ba 26%"}, {"frequency_cm-1": 124, "symmetry": "B3g", "relative_intensity": null, "raman_active": true, "kinetic_energy": "Se 73%, Ba 19%"}, {"frequency_cm-1": 128, "symmetry": "B2u (∥ b)", "relative_intensity": 100, "raman_active": false, "kinetic_energy": "Se 58%, Ba 31%"}, {"frequency_cm-1": 128, "symmetry": "B1g", "relative_intensity": null, "raman_active": true, "kinetic_energy": "Se 61%, Ba 28%"}, {"frequency_cm-1": 134, "symmetry": "B1u (∥ c)", "relative_intensity": 28, "raman_active": false, "kinetic_energy": "Se 81%, Ba 15%"}, {"frequency_cm-1": 138, "symmetry": "B3u (∥ a)", "relative_intensity": 25, "raman_active": false, "kinetic_energy": "Se 68%, Ba 30%"}, {"frequency_cm-1": 138, "symmetry": "Ag", "relative_intensity": null, "raman_active": true, "kinetic_energy": "Se 69%, Ba 30%"}, {"frequency_cm-1": 141, "symmetry": "Au", "relative_intensity": null, "raman_active": false, "kinetic_energy": "Se 67%, Zn 30%", "motion": "stretches Zn–Se"}, {"frequency_cm-1": 141, "symmetry": "Ag", "relative_intensity": null, "raman_active": true, "kinetic_energy": "Se 81%, Ba 18%"}, {"frequency_cm-1": 142, "symmetry": "B2u (∥ b)", "relative_intensity": 12, "raman_active": false, "kinetic_energy": "Se 67%, Zn 25%", "motion": "stretches Zn–Se"}, {"frequency_cm-1": 142, "symmetry": "B2g", "relative_intensity": null, "raman_active": true, "kinetic_energy": "Se 76%, Ba 23%"}, {"frequency_cm-1": 145, "symmetry": "B3g", "relative_intensity": null, "raman_active": true, "kinetic_energy": "Se 69%, Zn 26%", "motion": "stretches Zn–Se"}, {"frequency_cm-1": 146, "symmetry": "B2g", "relative_intensity": null, "raman_active": true, "kinetic_energy": "Se 89%"}, {"frequency_cm-1": 146, "symmetry": "B1g", "relative_intensity": null, "raman_active": true, "kinetic_energy": "Se 69%, Zn 23%", "motion": "stretches Zn–Se"}, {"frequency_cm-1": 149, "symmetry": "B1u (∥ c)", "relative_intensity": 13, "raman_active": false, "kinetic_energy": "Se 92%"}, {"frequency_cm-1": 156, "symmetry": "B3u (∥ a)", "relative_intensity": 0, "raman_active": false, "kinetic_energy": "Se 82%"}, {"frequency_cm-1": 162, "symmetry": "Ag", "relative_intensity": null, "raman_active": true, "kinetic_energy": "Se 80%, Zn 18%"}, {"frequency_cm-1": 163, "symmetry": "B1u (∥ c)", "relative_intensity": 0, "raman_active": false, "kinetic_energy": "Se 80%"}, {"frequency_cm-1": 166, "symmetry": "B2g", "relative_intensity": null, "raman_active": true, "kinetic_energy": "Se 81%"}, {"frequency_cm-1": 168, "symmetry": "B3u (∥ a)", "relative_intensity": 12, "raman_active": false, "kinetic_energy": "Se 59%, Ba 20%, Zn 20%"}, {"frequency_cm-1": 195, "symmetry": "B1u (∥ c)", "relative_intensity": 3, "raman_active": false, "kinetic_energy": "Zn 55%, Se 44%", "motion": "stretches Zn–Se"}, {"frequency_cm-1": 195, "symmetry": "Ag", "relative_intensity": null, "raman_active": true, "kinetic_energy": "Zn 50%, Se 49%", "motion": "stretches Zn–Se"}, {"frequency_cm-1": 195, "symmetry": "B3u (∥ a)", "relative_intensity": 1, "raman_active": false, "kinetic_energy": "Se 55%, Zn 44%", "motion": "stretches Zn–Se"}, {"frequency_cm-1": 201, "symmetry": "B3u (∥ a)", "relative_intensity": 15, "raman_active": false, "kinetic_energy": "Zn 52%, Se 43%", "motion": "stretches Zn–Se"}, {"frequency_cm-1": 206, "symmetry": "B1u (∥ c)", "relative_intensity": 24, "raman_active": false, "kinetic_energy": "Se 50%, Zn 45%", "motion": "stretches Zn–Se"}, {"frequency_cm-1": 207, "symmetry": "B2g", "relative_intensity": null, "raman_active": true, "kinetic_energy": "Zn 50%, Se 48%", "motion": "stretches Zn–Se"}, {"frequency_cm-1": 211, "symmetry": "Ag", "relative_intensity": null, "raman_active": true, "kinetic_energy": "Zn 50%, Se 46%", "motion": "stretches Zn–Se"}, {"frequency_cm-1": 225, "symmetry": "B2g", "relative_intensity": null, "raman_active": true, "kinetic_energy": "Se 52%, Zn 43%", "motion": "stretches Zn–Se"}]}, "structure": {"cell": {"a": 9.105, "b": 4.402, "c": 17.648}, "sites": [["Ba", "4c", 0.0816, 0.25, 0.2121], ["Ba", "4c", 0.2505, 0.25, 0.9562], ["Zn", "4c", 0.1372, 0.25, 0.6355], ["Se", "4c", 0.1823, 0.25, 0.7731], ["Se", "4c", 0.375, 0.25, 0.5708], ["Se", "4c", 0.4934, 0.25, 0.1017]], "relaxed_in": "r²SCAN+rVV10", "starting_structure": "a calculated one from the Materials Project"}, "ground_state": {"method": "r²SCAN+rVV10", "program": "dft", "energy_above_hull_meV_per_atom": 0, "magnetic_order": "none"}, "notes_on_the_results": {"notes": ["The Born charges, as means over directions and each element's atoms, are 2.64 for Ba, 1.96 for Zn and −2.41 for Se. A line's dipole needn't follow from the mean Born charges, since their principal values run from 1.85 to 3.15 for Ba, from 1.57 to 2.45 for Zn and from −3.21 to −1.92 for Se."]}, "run_times": {"this_property": ["r²SCAN+rVV10 finite-difference Γ-point phonons with their ground state (24 atoms, 30 k-points): 6.3 min on 16 vCPUs (AMD EPYC).", "r²SCAN DFPT permittivity and Born charges with their ground state (24 atoms, 30 k-points, further k-points of its own for the field's response): 2.9 min on 16 vCPUs (AMD EPYC).", "Together these used 2.4 vCPU-hours."]}}